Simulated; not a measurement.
{"material": "amorphous SiO₂/largely crystalline HfO₂ with an oxide layer of 50% Nb and 50% Zr", "family": "dipole layers between amorphous silica and largely crystalline hafnia", "design": {"dopant": "Nb", "codopant": "Zr", "share": 50}, "added_cations_1e14_per_cm2": {"Nb": 3.63, "Zr": 3.63}, "method": "Learned potentials made this structure. NEP89 quenched the two films, and PET-MAD relaxed them, and then, with every mass set to 25 u, melted the middle of the stack at 5000 K, held it at 3200 K for 4.5 ps, cooled it to 1400 K in 9 ps and then to 100 K, and relaxed it. r²SCAN at 500 eV (PAW, Γ point, dipole correction) then relaxed it for up to 12 steps, towards 0.12 eV/Å. Atoms tagged 0 stayed where the potentials put them, and those tagged 2 moved as one body. The undoped stacks' and crystalline oxides' values were calculated beforehand in the DFT code, with the same PAW files. A threshold shift is the vacuum step of a blank, which is the same stack with a layer of HfO₂, less this stack's.", "check_against_measurements": "This method missed its check: for six elements, differences between mean shifts were 0.32 V off, where 0.25 was allowed and predicting no change gives 0.44. That supports a large change's direction, and not its size. The other quantities are unchecked. No measured shift was compared for Nb. No measured shift was compared for Zr.", "limits": "There is no silicon channel, gate metal or fixed charge, and the layer was put at the interface by hand. The potentials have no explicit long-range electrostatics. PET-MAD's energies favour large dipoles more than r²SCAN's do, so it probably exaggerates differences between layers. The slab's free faces can set its gap. The melt's height is fixed by an assumed volume for each oxide, which the added thickness mostly repeats.", "note": "This is one small glass. Its step scatters from glass to glass by 0.6 to 1.2 V, depending on the layer, so only the mean of many is a prediction. A state's shares are as the DFT code divides it among the atoms, and another division would give other shares.", "zero_of_the_shifts": "The blank only adds HfO₂ to HfO₂, which should shift nothing, yet its vacuum step lies 0.26 ± 0.05 V from that of the stack with no layer, for an unknown cause. So the zero of these shifts is unsure by about that much, and those from the blank were mostly more negative than the measured ones. This layer's mean shift is negative from the blank and positive from the stack with no layer, so the calculation doesn't show which way it moves a threshold.", "threshold_shift_of_all_cells_V": {"mean": -0.132, "standard_error": 0.067, "cells": 126, "mean_from_the_stack_with_no_layer": 0.133}, "r2SCAN": {"vacuum_step_hafnia_less_silica_eV": -1.569, "slab_gap_eV": 3.702, "highest_filled_state_shares": {"Si": 0.01, "O": 0.95, "Hf": 0.0, "Nb": 0.02, "Zr": 0.01}, "lowest_empty_state_shares": {"Si": 0.02, "O": 0.33, "Hf": 0.01, "Nb": 0.62, "Zr": 0.03}, "threshold_shift_V": -0.296, "largest_force_left_eV_per_angstrom": 0.051, "dopants": {"Nb": {"effective_coordination_number": 4.33, "oxygen_bond_angstrom": 1.889, "share_of_its_oxygens_on_Si": 0.25, "share_of_its_oxygens_on_Hf": 0.12}, "Zr": {"effective_coordination_number": 4.91, "oxygen_bond_angstrom": 2.054, "share_of_its_oxygens_on_Si": 0.42, "share_of_its_oxygens_on_Hf": 0.16}}, "Si_O_Si_bridges": 41, "oxygens_on_one_Si": 14, "O_O_bonds": 0}, "structure_from_the_learned_potentials": {"cell_angstrom": [10.5, 10.5, 30.0], "elements": "Si O O O O Si O Si O O O O O O O O Si O O O O Si Si O Si Si Si Si O O O O O O O O O Si O O O Si Si O O O Si O Si Si Si Si O O Si O O O O O O O Si Si O O Si Si O Si O O O O O O O Hf O O O O O O Hf Hf Hf Hf Hf Hf Hf O O Hf Hf Hf Hf Hf Hf Hf Hf Hf Hf O O O O O Hf O O O Hf O O Hf O O O O O O O O O O O O O Hf O O Hf O O O O O Hf O O O O O O Nb O Nb O O O O O O O Zr Nb O O O Zr O O O O Zr O Zr O Nb", "tags": "00000110011001011111111110001000100000011011111001110100100101001111111022111212111212111222212111111221221221112122111222122212221122221112211211111111111111111111111111", "positions_angstrom": [[9.438, 1.567, 7.579], [3.667, 6.087, 7.738], [10.252, 8.343, 5.958], [7.912, 2.169, 7.732], [0.241, 3.894, 8.86], [2.252, 5.036, 11.706], [7.462, 3.648, 13.251], [0.986, 3.529, 7.487], [6.335, 0.138, 7.493], [9.591, 4.945, 13.693], [6.206, 0.626, 11.637], [3.45, 8.221, 9.262], [4.907, 9.695, 5.602], [1.094, 1.44, 11.391], [9.073, 8.654, 8.458], [9.763, 2.364, 13.077], [0.49, 5.507, 14.216], [5.458, 3.276, 11.553], [1.15, 5.686, 10.678], [2.362, 2.294, 13.388], [0.868, 4.904, 15.669], [6.184, 7.173, 10.863], [9.05, 3.762, 12.72], [1.672, 5.072, 13.204], [10.29, 5.013, 9.981], [6.342, 1.71, 7.849], [2.511, 9.424, 8.672], [1.383, 8.343, 6.162], [3.851, 0.992, 15.407], [2.467, 2.821, 7.609], [5.47, 8.047, 7.542], [5.261, 2.635, 7.032], [7.223, 1.217, 18.866], [9.355, 0.16, 6.798], [1.267, 4.969, 6.813], [10.402, 2.577, 6.723], [9.43, 6.233, 9.198], [3.481, 10.419, 6.013], [10.253, 1.352, 8.973], [1.601, 10.135, 9.775], [5.258, 6.463, 9.746], [2.72, 5.62, 6.492], [2.545, 2.139, 11.775], [9.386, 4.277, 11.159], [5.865, 1.871, 9.386], [6.609, 5.981, 11.882], [0.769, 4.255, 17.131], [7.583, 8.795, 6.213], [6.082, 9.27, 6.678], [5.352, 1.788, 10.897], [6.23, 9.687, 12.39], [8.967, 7.674, 9.722], [2.229, 6.995, 5.728], [9.691, 8.016, 11.146], [9.071, 9.065, 6.869], [2.196, 9.582, 5.443], [10.273, 9.74, 13.26], [1.453, 8.596, 7.768], [3.56, 4.339, 5.825], [7.406, 7.755, 10.037], [3.37, 10.364, 7.654], [3.824, 5.492, 12.0], [4.518, 7.212, 8.551], [3.714, 2.834, 6.512], [9.53, 10.488, 10.905], [2.608, 10.293, 12.866], [9.316, 9.342, 12.041], [8.433, 4.72, 17.351], [2.466, 3.576, 11.069], [0.358, 0.573, 10.216], [3.787, 1.382, 11.068], [3.457, 1.497, 5.582], [0.259, 9.838, 22.53], [3.764, 2.065, 22.738], [3.685, 8.761, 18.942], [10.412, 1.449, 15.49], [1.783, 0.66, 20.24], [7.262, 0.592, 24.119], [5.48, 6.037, 20.804], [7.258, 9.838, 22.532], [3.778, 1.046, 18.752], [5.036, 3.403, 14.276], [5.432, 0.752, 20.569], [5.51, 6.999, 24.55], [7.249, 4.956, 20.477], [3.762, 0.591, 24.118], [5.43, 7.488, 19.166], [8.949, 2.22, 19.332], [2.103, 7.388, 19.046], [2.01, 8.43, 23.015], [9.011, 3.183, 23.034], [9.009, 4.557, 24.504], [2.012, 1.742, 24.554], [7.192, 10.155, 20.401], [5.511, 8.429, 23.014], [0.175, 9.865, 20.408], [2.221, 2.346, 19.152], [5.433, 2.197, 19.026], [8.79, 7.495, 18.984], [3.779, 4.944, 20.467], [3.678, 10.121, 20.366], [7.26, 5.849, 24.129], [3.76, 5.849, 24.129], [5.504, 8.749, 20.84], [9.01, 6.998, 24.55], [5.509, 9.803, 24.482], [3.841, 3.572, 18.981], [2.008, 4.557, 24.503], [5.512, 3.181, 23.035], [1.964, 8.712, 20.86], [9.22, 5.967, 20.304], [2.172, 3.452, 20.914], [0.26, 5.848, 24.128], [3.81, 6.254, 18.926], [3.758, 4.589, 22.55], [0.261, 0.592, 24.118], [1.656, 10.141, 15.201], [9.912, 0.7, 18.231], [5.405, 9.822, 13.769], [0.259, 4.59, 22.548], [5.51, 4.557, 24.503], [7.261, 4.591, 22.548], [0.193, 8.396, 18.948], [0.261, 2.067, 22.739], [9.013, 9.802, 24.483], [2.009, 6.998, 24.548], [3.564, 5.009, 16.07], [3.761, 7.313, 22.733], [0.26, 7.312, 22.731], [9.011, 8.428, 23.015], [8.928, 8.671, 20.855], [8.889, 3.504, 20.944], [2.012, 3.181, 23.035], [9.012, 1.741, 24.556], [7.26, 7.312, 22.732], [7.262, 2.067, 22.74], [1.871, 2.997, 17.138], [7.24, 8.866, 18.84], [0.356, 4.742, 20.434], [5.513, 1.742, 24.557], [2.012, 9.804, 24.483], [2.032, 7.489, 17.04], [9.042, 0.709, 20.674], [3.756, 9.837, 22.53], [7.706, 3.911, 18.656], [3.544, 9.977, 14.339], [7.484, 4.478, 16.084], [5.436, 4.772, 12.739], [9.605, 9.156, 16.236], [7.79, 9.296, 12.581], [1.024, 5.245, 18.413], [0.434, 7.097, 14.298], [1.942, 6.008, 20.651], [7.668, 1.206, 15.831], [0.309, 2.968, 19.391], [3.706, 2.948, 15.843], [9.287, 0.455, 16.475], [9.71, 3.66, 17.216], [5.403, 2.707, 16.853], [7.072, 6.338, 18.994], [0.955, 8.365, 15.675], [9.061, 6.195, 17.424], [5.352, 6.043, 14.284], [5.321, 7.34, 17.006], [3.268, 8.084, 14.819], [6.823, 2.908, 15.175], [5.512, 8.457, 11.584], [0.709, 0.991, 13.654], [5.733, 3.46, 20.696], [4.275, 6.664, 15.692]]}, "structure_after_r2SCAN": {"cell_angstrom": [10.5, 10.5, 30.0], "elements": "Si O O O O Si O Si O O O O O O O O Si O O O O Si Si O Si Si Si Si O O O O O O O O O Si O O O Si Si O O O Si O Si Si Si Si O O Si O O O O O O O Si Si O O Si Si O Si O O O O O O O Hf O O O O O O Hf Hf Hf Hf Hf Hf Hf O O Hf Hf Hf Hf Hf Hf Hf Hf Hf Hf O O O O O Hf O O O Hf O O Hf O O O O O O O O O O O O O Hf O O Hf O O O O O Hf O O O O O O Nb O Nb O O O O O O O Zr Nb O O O Zr O O O O Zr O Zr O Nb", "tags": "00000110011001011111111110001000100000011011111001110100100101001111111022111212111212111222212111111221221221112122111222122212221122221112211211111111111111111111111111", "positions_angstrom": [[9.438, 1.567, 7.579], [3.667, 6.087, 7.738], [10.252, 8.343, 5.958], [7.912, 2.169, 7.732], [0.241, 3.894, 8.86], [2.269, 5.048, 11.6], [7.493, 3.641, 13.176], [0.986, 3.529, 7.487], [6.335, 0.138, 7.493], [9.583, 4.984, 13.659], [6.151, 0.591, 11.653], [3.45, 8.221, 9.262], [4.907, 9.695, 5.602], [1.094, 1.465, 11.323], [9.073, 8.654, 8.458], [9.807, 2.401, 13.064], [0.507, 5.567, 14.083], [5.405, 3.221, 11.598], [1.169, 5.728, 10.598], [2.379, 2.356, 13.227], [0.929, 5.051, 15.556], [6.202, 7.159, 10.874], [9.077, 3.787, 12.683], [1.646, 5.032, 13.079], [10.304, 5.03, 9.955], [6.342, 1.71, 7.849], [2.511, 9.424, 8.672], [1.383, 8.343, 6.162], [3.894, 1.205, 15.299], [2.467, 2.821, 7.609], [5.47, 8.047, 7.542], [5.261, 2.635, 7.032], [7.319, 1.397, 18.776], [9.355, 0.16, 6.798], [1.267, 4.969, 6.813], [10.402, 2.577, 6.723], [9.43, 6.233, 9.198], [3.481, 10.419, 6.013], [10.253, 1.352, 8.973], [1.589, 10.106, 9.779], [5.271, 6.476, 9.746], [2.72, 5.62, 6.492], [2.551, 2.173, 11.625], [9.417, 4.291, 11.136], [5.919, 1.872, 9.396], [6.63, 5.937, 11.856], [0.829, 4.392, 17.008], [7.583, 8.795, 6.213], [6.082, 9.27, 6.678], [5.34, 1.76, 10.879], [6.274, 9.669, 12.434], [8.978, 7.678, 9.726], [2.229, 6.995, 5.728], [9.719, 8.023, 11.144], [9.071, 9.065, 6.869], [2.196, 9.582, 5.443], [10.381, 9.776, 13.226], [1.453, 8.596, 7.768], [3.56, 4.339, 5.825], [7.423, 7.757, 10.06], [3.37, 10.364, 7.654], [3.828, 5.495, 11.945], [4.518, 7.212, 8.551], [3.714, 2.834, 6.512], [9.533, 10.492, 10.905], [2.764, 10.366, 12.811], [9.369, 9.348, 12.049], [8.505, 4.844, 17.201], [2.482, 3.609, 10.912], [0.354, 0.557, 10.197], [3.76, 1.385, 10.897], [3.457, 1.497, 5.582], [0.331, 10.059, 22.378], [3.835, 2.285, 22.587], [3.748, 8.953, 18.775], [10.498, 1.487, 15.476], [1.859, 0.848, 20.132], [7.334, 0.813, 23.967], [5.545, 6.236, 20.641], [7.329, 10.059, 22.38], [3.847, 1.229, 18.624], [5.102, 3.518, 14.309], [5.504, 0.928, 20.451], [5.581, 7.22, 24.398], [7.328, 5.176, 20.329], [3.833, 0.811, 23.966], [5.499, 7.676, 19.001], [9.03, 2.399, 19.253], [2.179, 7.576, 18.894], [2.082, 8.65, 22.863], [9.082, 3.403, 22.883], [9.08, 4.777, 24.352], [2.083, 1.963, 24.402], [7.282, 10.332, 20.256], [5.582, 8.65, 22.863], [0.237, 10.066, 20.237], [2.275, 2.517, 19.05], [5.517, 2.359, 18.947], [8.875, 7.686, 18.789], [3.86, 5.127, 20.296], [3.744, 10.299, 20.216], [7.331, 6.069, 23.977], [3.831, 6.07, 23.977], [5.582, 8.94, 20.674], [9.081, 7.219, 24.398], [5.58, 10.024, 24.33], [3.91, 3.74, 18.782], [2.08, 4.777, 24.352], [5.583, 3.402, 22.884], [2.04, 8.913, 20.706], [9.297, 6.174, 20.143], [2.263, 3.66, 20.764], [0.331, 6.069, 23.976], [3.882, 6.437, 18.768], [3.83, 4.81, 22.398], [0.333, 0.813, 23.966], [1.752, 10.257, 15.148], [10.034, 0.792, 18.233], [5.51, 9.822, 13.847], [0.331, 4.811, 22.396], [5.582, 4.778, 24.351], [7.332, 4.812, 22.397], [0.28, 8.552, 18.816], [0.332, 2.288, 22.587], [9.085, 10.022, 24.331], [2.081, 7.219, 24.396], [3.627, 5.135, 16.054], [3.832, 7.533, 22.581], [0.331, 7.533, 22.579], [9.082, 8.648, 22.863], [8.989, 8.874, 20.681], [8.947, 3.717, 20.807], [2.084, 3.402, 22.883], [9.083, 1.962, 24.405], [7.332, 7.532, 22.58], [7.334, 2.287, 22.588], [1.905, 3.121, 17.039], [7.341, 9.075, 18.659], [0.425, 4.954, 20.287], [5.585, 1.962, 24.405], [2.083, 10.024, 24.331], [2.086, 7.601, 16.88], [9.11, 0.918, 20.606], [3.827, 10.058, 22.378], [7.786, 4.102, 18.535], [3.632, 10.106, 14.316], [7.561, 4.568, 15.939], [5.416, 4.776, 12.721], [9.728, 9.228, 16.194], [7.85, 9.326, 12.609], [1.096, 5.389, 18.277], [0.474, 7.16, 14.094], [2.017, 6.208, 20.496], [7.773, 1.264, 15.795], [0.375, 3.155, 19.289], [3.847, 3.096, 15.967], [9.372, 0.514, 16.471], [9.78, 3.776, 17.09], [5.593, 2.792, 16.838], [7.154, 6.554, 18.854], [1.037, 8.439, 15.464], [9.124, 6.321, 17.276], [5.318, 6.132, 14.196], [5.372, 7.538, 16.846], [3.264, 8.175, 14.679], [6.926, 2.948, 15.1], [5.558, 8.422, 11.655], [0.791, 1.079, 13.612], [5.784, 3.674, 20.561], [4.285, 6.799, 15.602]]}, "run_times": ["melt and quench of 2 cells with the learned potential PET-MAD, 64 runs (170 atoms): 2,002 to 7,638 s each on 4 vCPUs (AMD EPYC, Intel Xeon).", "r²SCAN relaxation, 128 runs (170 atoms): 120 to 1,322 s each on 16 vCPUs (AMD EPYC, Intel Xeon).", "HSE06 single point, 4 runs (170 atoms): 693 to 792 s each on 16 vCPUs (AMD EPYC)."]}